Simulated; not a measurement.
{"molecule": "GeH(OH)2", "what": "The cross section and rate for the ionisation of hydridodihydroxogermanium by electrons, with its polarisability, in the gas", "formula": "H3GeO2", "ligands": {"OH": "hydroxo"}, "about": "Each species is calculated as one molecule in vacuum, in its lowest form found. Molecules are chosen to fill series, and some have never been made.", "series": ["The ions of MH(OH)2, in the gas", "The ions of Ge(OH)2X, in the gas", "The ions of GeHX2, in the gas", "The ions of GeHₙ(OH)2, in the gas", "The ions of GeH₃₋ₙ(OH)ₙ, in the gas", "The ions of GeH(OH)ₙ, in the gas"], "method": {"structure": "The lowest form found of the neutral, a doublet, from starts that the learned potential OrbMol-v2 proposed. It was relaxed in ωB97X-D3(BJ), in PySCF.", "cross_section": "The binary-encounter-Bethe (BEB) model of Kim and Rudd (Phys. Rev. A 50, 3954), a formula with no fitted constant, on the binding and kinetic energies of Hartree–Fock orbitals from PySCF 2.15.1. Those are in def2-TZVP. The level with the largest share (96%) of the orbital that ωB97X-D3(BJ)'s ion lacks is moved to ωB97M-V's vertical ionisation energy, as is any that lies above that, and the others keep Hartree–Fock's energies, which are often too deep. The rates depend strongly on those levels, so they're rougher than the peak. It's the total over all the ions that a collision gives, but leaves out excitation followed by autoionisation. Orbitals of like energies are listed together. Atoms beyond Ne have that basis uncontracted, and SBKJC core potentials, after Huo and Kim (Chem. Phys. Lett. 319, 576). Ionisation from those cores is left out.", "on_G₀W₀'s_levels": "The same sum, on ωB97X-D3(BJ)'s orbitals in that basis, with their binding energies from PySCF's G₀W₀ (density-fitted, by analytic continuation), and with no level moved. Each estimates a band of the photoelectron spectrum, without spin–orbit coupling, though beyond about 20 eV a real band often breaks up into satellites. Levels that DFT puts deeper than 40 eV only keep DFT's energies, and are marked so. A level's make-up is Löwdin's, in the free atoms' orbitals. Each spin has levels of its own, which only roughly stand for the ion's multiplets.", "dipole_and_polarisability": "ωB97M-V without its VV10 term, in PySCF, with all electrons in x2c-TZVPPall and diffuse functions. The polarisability is the electronic part alone, from the dipole in small static fields."}, "checks_against_measurements": ["On 13 measured peak cross sections of main-group molecules (etchants, CO2 and halides of Si, Ga, Ge and Sn), BEB on Hartree–Fock's levels is off by a mean of 1.54 Å² (20.6%), and it misses the limits that were set beforehand (20% in values, 50% in their differences, and 85% of those with the right sign). Its mean signed error is -9.8%, and its largest is 3.71 Å². Its differences between related molecules are 38% off, and 10 of the 11 that are clearly not zero have the right sign. On those 13, BEB on G₀W₀'s levels is off by 22.7%, and misses the limits too. On 7 more (alcohols, oxides of nitrogen and C2H2), which are too few to judge, the two are off by 12.5% and 20.6%, or 16.1% and 19.5% with a rough value for SiMe4.", "The rates, and the cross sections away from the peak, aren't checked.", "On 240 measured photoelectron bands up to 20 eV, of 50 small closed-shell molecules with no metal (matched in order), G₀W₀ is off by a mean of 0.24 eV (1.6%) and at most 1.0 eV, which passes the limit of 3% that was set beforehand. On 58 measured first bands of closed shells, many with heavy atoms, G₀W₀ is off by a mean of 0.15 eV (1.3%) and at most 0.5 eV, which passes the limit of 3% that was set beforehand. Radicals' aren't checked.", "On 16 measured polarisabilities (of hydrides, halides, three metallocenes and OsO4), ωB97M-V is off by a mean of 0.31 Å³ (3.6%), which passes the limit of 6% that was set beforehand, as do its trends. It had no case like this one, so this counts as unchecked."], "vertical_ionisation_energy_eV": {"ωB97M-V": 8.61, "PBE0-D3(BJ)": 8.62, "r²SCAN-D4": 8.59, "B2GP-PLYP-D3(BJ)": 8.56, "CCSD(T)": 8.57}, "Hartree–Fock_orbitals_[binding_eV,kinetic_eV,electrons]": [[9.5, 26.0, 1, "moved to the ionisation energy"], [12.9, 41.0, 1], [13.3, 54.4, 1], [13.7, 52.5, 2], [14.0, 58.1, 1], [14.6, 54.3, 2], [15.2, 44.3, 1], [15.9, 45.7, 1], [16.7, 45.8, 1], [18.3, 49.4, 2], [20.1, 35.8, 1], [20.8, 31.6, 1], [35.7, 71.6, 3], [36.4, 69.6, 1], [559.3, 794.5, 4]], "BEB_cross_section_Å²": {"10 eV": 0.152, "12 eV": 0.365, "15 eV": 0.83, "20 eV": 2.18, "30 eV": 4.38, "50 eV": 6.29, "70 eV": 6.83, "100 eV": 6.81, "200 eV": 5.6, "500 eV": 3.38, "1000 eV": 2.07}, "its_peak": {"eV": 82, "Å²": 6.89}, "BEB_rate_coefficient_for_Maxwellian_electrons_m³_per_s": {"kT = 2 eV": {"value": 2e-16, "with_the_methods'_highest_and_lowest_ionisation_energies": [2e-16, 2e-16]}, "kT = 3 eV": {"value": 1.4e-15, "with_the_methods'_highest_and_lowest_ionisation_energies": [1.4e-15, 1.4e-15]}, "kT = 5 eV": {"value": 8.4e-15, "with_the_methods'_highest_and_lowest_ionisation_energies": [8.4e-15, 8.4e-15]}, "kT = 10 eV": {"value": 4.4e-14, "with_the_methods'_highest_and_lowest_ionisation_energies": [4.4e-14, 4.4e-14]}}, "on_G₀W₀'s_levels": {"G₀W₀_levels_[binding_eV,kinetic_eV,electrons,make-up]": [[8.8, 29.9, 1, "40% Ge 4p, 26% O 2p"], [11.7, 58.1, 1, "94% O 2p"], [12.1, 52.3, 1, "79% O 2p"], [12.1, 58.3, 1, "92% O 2p"], [12.5, 54.2, 2, "82% O 2p"], [13.1, 56.8, 1, "85% O 2p"], [13.2, 49.1, 1, "75% O 2p"], [13.7, 42.8, 1, "63% O 2p, 22% Ge 4p"], [14.8, 42.8, 1, "48% O 2p, 21% H 1s"], [15.3, 43.2, 1, "49% O 2p, 21% H 1s"], [17.0, 50.8, 2, "71% O 2p"], [18.9, 32.4, 2, "49% O 2p, 32% Ge 4s"], [30.8, 72.1, 3, "73% O 2s"], [31.3, 69.1, 1, "71% O 2s"], [522.9, 793.9, 4, "100% O 1s", "DFT's"]], "BEB_cross_section_Å²": {"10 eV": 0.116, "12 eV": 0.313, "15 eV": 1.09, "20 eV": 2.72, "30 eV": 5.13, "50 eV": 7.21, "70 eV": 7.75, "100 eV": 7.66, "200 eV": 6.25, "500 eV": 3.75, "1000 eV": 2.29}, "its_peak": {"eV": 80, "Å²": 7.79}, "BEB_rate_coefficient_for_Maxwellian_electrons_m³_per_s": {"kT = 2 eV": 2.1e-16, "kT = 3 eV": 1.6e-15, "kT = 5 eV": 1e-14, "kT = 10 eV": 5.2e-14}, "agreement": "Its first level, at 8.78 eV, is 2% above ωB97M-V's vertical ionisation energy. Its peak is 13% above that on Hartree–Fock's levels, and its rate at kT = 3 eV is 15% above theirs."}, "in_ωB97M-V": {"dipole_moment_D": 2.05, "mean_polarisability_Å³": 6.39}, "atoms_in_ωB97X-D3(BJ)_Å": "Ge 0.000 0.000 0.000; H 0.948 -0.117 -1.235; O -1.311 1.183 -0.294; H -2.033 0.842 -0.829; O 0.974 0.794 1.253; H 0.433 1.301 1.866", "run_times": ["ωB97X-D3(BJ) relaxations of a neutral species, with its vibrations, and its single points in four functionals and with spin–orbit coupling, and its ions at that structure, its Hartree–Fock orbitals and its dipole in small fields, in PySCF (6 atoms): 347 s on 4 vCPUs (AMD EPYC).", "ωB97X-D3(BJ) single points of a neutral and its cation, with the neutral's Hartree–Fock orbitals and G0W0 levels, in PySCF (6 atoms): 36 s on 4 vCPUs (Intel Xeon)."]}